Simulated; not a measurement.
{"formula": "In2NpCl6", "space_group": "P4_2/mnm", "property": "magnetic ground state among collinear orders", "method": {"name": "r²SCAN+U (U = 1 eV on Np)", "program": "dft", "known_error": "Our tests don't give its error for the magnetic order of a compound of Np or Pu, and it can choose the wrong order, or give one to a crystal that really has none."}, "notes": ["The moments are spins alone, and a site's is that within a sphere whose radius is about 0.4 of its atom's shortest bond.", "The values with spin–orbit coupling rest on a further run, with no atom moved and the spins started along c. All the others leave it out. A small change in an actinide's spin doesn't show that the coupling matters little.", "The moments on neptunium are the spins alone, without the orbital moment, which opposes the spin and is usually as large or larger. The real moments on neptunium, and their order, may be quite different, or they may vanish."], "caution": "Some of these results are doubtful; see the notes after them.", "structure": {"cell": {"a": 6.992, "c": 13.331}, "sites": [["In", "4e", 0, 0, 0.3346], ["Np", "2a", 0, 0, 0], ["Cl", "4f", 0.264, 0.264, 0], ["Cl", "8j", 0.3186, 0.3186, 0.3556]], "relaxed_in": "r²SCAN+U (U = 1 eV on Np)", "starting_structure": "a calculated one from the Open Quantum Materials Database"}, "values": {"magnetic_order": "antiferromagnetic", "kind_of_order_is_decided_in_this_method": false, "net_moment_μB_per_formula_unit": 0.0, "site_moments_μB": {"Np": [2.9, -2.9]}, "with_spin_orbit": {"sizes_of_spin_moments_μB": {"Np": 2.75}}, "without_it_on_the_same_k_points": {"sizes_of_spin_moments_μB": {"Np": 2.9}}, "list_of_orders": [{"order": "the ground state's order (spins opposed in all of the Np–Np pairs at 6.99 Å and half at 8.30 Å)", "energy_meV_per_magnetic_atom": -0.5}, {"order": "spins opposed in half of the Np–Np pairs at 6.99 Å and half at 8.30 Å", "energy_meV_per_magnetic_atom": -0.4}, {"order": "spins opposed in none of the Np–Np pairs at 6.99 Å and half at 8.30 Å", "energy_meV_per_magnetic_atom": 0.0}, {"order": "spins opposed in none of the Np–Np pairs at 6.99 Å and all at 8.30 Å", "energy_meV_per_magnetic_atom": 0.0}, {"order": "parallel spins", "energy_meV_per_magnetic_atom": 0}]}, "ground_state": {"method": "r²SCAN+U", "program": "dft", "energy_above_hull_meV_per_atom": 138}, "notes_on_the_results": {"notes": ["By their coarse meshes of k-points, the list's energies can be several meV off.", "The lowest orders that were compared lie within 1 meV per magnetic atom of each other, so in this method the crystal would order only below about 10 K, if at all, unless other pairs of spins couple more strongly.", "The magnetic order is undecided, since the lowest states are too close to rank with confidence. One of them has a net moment of 3.0 μB per formula unit, and the values are for another. Spins are opposed in all of the Np–Np pairs at 6.99 Å and in half at 8.30 Å. The spins form alternating (110) layers, 4.9 Å apart. With its spins parallel, the net moment is 3.00 μB per formula unit, which counts the spin outside the spheres too.", "This is the lowest state found from six collinear starts. The list's distances and energies, per Np, are from rougher runs with fewer k-points, on the structure relaxed from parallel spins. With the full k-points, and relaxed only where that promised a gain, this state lies 0.5 meV per Np below parallel spins. Relaxing this order promised next to no gain, so its structure is the one to which the parallel start relaxed. The gap depends on the order: in r²SCAN+U and on the same k-points, another state, with a net moment of 3.0 μB per formula unit, has a gap that is 0.13 eV narrower. The list leaves out the state without moments, which lies at +2889.", "The electrons with a U may settle in several states, and this is the lowest that a search found in this cell."]}}